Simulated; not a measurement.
{"subject": "Diffusion of one Co adatom on Pt(111) with a quarter monolayer of N", "series": ["Adatoms on Pt(111) with a quarter monolayer of N, in which the adatom changes", "Co adatoms on Pt(111), with a quarter monolayer of an adsorbate, in which the adsorbate changes"], "substrate": "The cell has Pt₆₄N₄ and one adatom, in 11.10 × 11.10 Å at 60°, and is 23.6 Å high. It was cut from the fcc crystal (a = 3.926 Å in r²SCAN+rVV10), with close-packed rows along x, and its lowest 32 atoms are held. The added element's arrangement is a chosen model, p(2×2) and begun in the fcc hollows, and wasn't compared with others, such as mixed, clustered or misfitted ones. The clean slab was relaxed in each semilocal method, also from one random shake, which found nothing lower by over 0.02 eV. No other reconstruction was tried, whatever the real face does.", "method": {"r²SCAN+rVV10": "Plane-wave PAW in the DFT code, with a cutoff of 570 eV (the middle of a smooth one), 3 × 3 k-points centred on Γ, Gaussian smearing of 0.15 eV extrapolated to zero, and a dipole correction. Spin is collinear, with a free moment. Each site and saddle is converged to 0.03 eV/Å on DFT's own forces, and each saddle's DFT curvature along its path is negative or nearly zero, unless a doubt says otherwise. Forces had an SCF tolerance of 1e-6 eV an atom, which is looser than the default. Each energy had the default, and the program's search for lower electronic states.", "PBEsol": "Converged in the same way at its own lattice constant (-0.2%), with a cutoff of 510 eV. Its points began at r²SCAN+rVV10's, and it had no search of its own for other sites or paths.", "RPBE": "Converged in the same way at its own lattice constant (+1.7%), with a cutoff of 510 eV. r²SCAN+rVV10's points didn't give its barriers, so it had a search of its own, from those paths.", "search": "The learned potential PET-OMat-S v1.0.0, corrected to this case's 25 r²SCAN+rVV10 points, proposed the structures. From 11 unlike places it found 6 sites and traced 15 paths between sites. Exchange with the surface's atoms isn't covered. Every energy here is DFT's, but which sites a saddle joins, and the stability of each point in other directions, rest on that corrected potential.", "left_out": "The energies have no zero-point or thermal part, and no spin–orbit coupling. The cell is neutral, and the surface has no defects but those named."}, "known_errors": ["No measurement on a strained, capped, alloyed or partly covered metal was compared. Against 87 measured barriers on flat faces, mostly of metals, r²SCAN+rVV10's median error is 26% (0.08 eV), more often too high than too low, which misses our mark of 20%. Between cases that share an adatom or a substrate and differ by over 0.1 eV, it has the right order in 169 of 186 pairs, with a mean error of 47% of the mean difference. The measurements have errors too, and those of different laboratories sometimes differ severalfold. On the 67 that all three have, the median errors are 25% in r²SCAN+rVV10, 26% in PBEsol and 19% in RPBE.", "Against 26 measured adsorption energies of metal atoms, nearly all on metals, r²SCAN+rVV10's median error is 26% (0.53 eV; always guessing the measured median gives 15%), and it binds too strongly in 21. That misses our mark of 10%.", "A harder search from other starts, begun on another potential, was made for 24 random cases of this sort. It changed none of 31 barriers by over 0.03 eV, and 2 more had a value in only one of the searches. Rearranged structures are only met by chance, and it met one over 0.1 eV below the usual search's lowest in 1 of those cases. In one its lowest site was 1.6 eV (20%) higher.", "In 15 random cases on flat metals, two more layers with a finer k-mesh and more vacuum changed barriers by a mean of 0.01 eV (2% of their mean size) and at most 0.03 eV, and adsorption energies by a mean of 0.04 eV (1% or less of their mean size) and at most 0.14 eV. In 1 case the larger cell gave no barrier. In one more the two cells' lowest sites were unlike structures, 2.8 eV apart.", "In 11 random cases on flat metals, a wider cell changed barriers by a mean of 0.01 eV (3% of their mean size) and at most 0.07 eV, and adsorption energies by a mean of 0.04 eV (1% of their mean size) and at most 0.11 eV. In one more the two cells' lowest sites were unlike structures, 1.1 eV apart."], "meanings": "An adsorption energy is from the clean slab and the free atom, and is negative where the atom binds. A barrier for hopping is the highest saddle on the lowest route that was found from the adatom's lowest site to a copy of it, less that site's energy. A structure counts as rearranged, and not as a site, if an atom of the slab has left its place, or if the adatom lies over 2 Å below where it would touch the slab from above (by covalent radii). The capping N isn't counted in that height, so a site may lie between the caps or under them. At a site the N may have moved to the next hollow, but not off the slab.", "doubts": ["Some of these results are doubtful; see the notes after them."], "energies_eV": {"barrier for hopping, in the easiest direction": {"r²SCAN+rVV10": 0.582, "PBEsol": 0.404, "RPBE": 0.45}, "adsorption energy": {"r²SCAN+rVV10": -3.919, "PBEsol": -4.337, "RPBE": -3.14}}, "agreement_between_methods": ["The barrier for hopping spans 0.178 eV among these 3 methods, or 37% of their mean size.", "The adsorption energy spans 1.197 eV among these 3 methods, or 32% of their mean size.", "They agree on the sign of each energy that more than one of them gives."], "rates_per_second": {"about": "At 25, 100, 250 and 400 °C, for crossing one copy of that saddle from the site that its barrier counts from, by transition-state theory with no tunnelling or recrossing. The prefactors haven't been checked against measurements, and an error of 0.1 eV in a barrier changes a rate 49-fold at 25 °C and 5.6-fold at 400 °C.", "hopping, in the easiest direction": {"prefactor": "6.2e12, 7.8e12, 1.1e13, 1.4e13 (assumed to be kT/h, so these rates may be tenfold off or more)", "r²SCAN+rVV10": "9.0e2, 1.1e5, 2.7e7, 6.2e8", "PBEsol": "9.2e5, 2.7e7, 1.4e9, 1.3e10", "RPBE": "1.5e5, 6.5e6, 5.0e8, 6.0e9", "fastest_over_slowest": "1.0e3, 2.5e2, 52, 22"}}, "routes_in_r²SCAN+rVV10": {"barrier for hopping, in the easiest direction": "Routes of this height span the whole plane. On the corrected potential one of them has 3 moves, of 2.9, 1.6 and 1.4 Å, and advances by (2.8, 4.8) Å."}, "sites_and_saddles_in_r²SCAN+rVV10": {"lowest site": {"place": "an hcp hollow (above an atom of the second layer)", "nearest_neighbours_A": "1 N at 1.85, 1 Pt at 2.47, 2 Pt at 2.57", "height_over_the_clean_slab's_outermost_atom_A": 0.81, "most_displaced_atom_of_the_slab": "Pt, by 0.10 Å", "adatom's_Bader_charge_e": 0.81, "adatom's_Hirshfeld_moment_muB": 2.26, "cell's_moment_muB": 3.66, "change_in_the_work_function_eV": -0.81, "atoms_around_the_adatom_A": "Co 0.00 0.00 0.00; N 0.00 1.68 -0.78; Pt 0.00 -1.52 -1.95; Pt -1.48 0.88 -1.90; Pt 1.48 0.88 -1.90; Pt -2.79 -1.49 -1.81; Pt 2.79 -1.49 -1.81; Pt 0.00 3.36 -1.81"}, "saddle of the hop": {"energy_over_the_lowest_site_eV": 0.582, "nearest_neighbours_A": "1 N at 1.77, 1 Pt at 2.40, 1 Pt at 2.54", "height_over_the_clean_slab's_outermost_atom_A": 0.82, "most_displaced_atom_of_the_slab": "N, by 1.22 Å, with its neighbours 1 Co at 1.77, 1 Pt at 1.96, 1 Pt at 2.00 Å", "adatom's_Bader_charge_e": 0.79, "adatom's_Hirshfeld_moment_muB": 2.06, "cell's_moment_muB": 2.27, "change_in_the_work_function_eV": -0.74, "adatom's_rough_share_of_the_motion_along_the_path": 0.39, "atoms_around_the_adatom_A": "Co 0.00 0.00 0.00; N 1.18 1.20 -0.54; Pt -1.34 -0.15 -1.98; Pt 1.66 -0.17 -1.91; Pt 0.15 2.29 -1.80; Pt 0.15 -2.46 -1.96; Pt -2.61 2.26 -2.01; Pt -2.63 -2.50 -1.85"}, "other site 1": {"energy_over_the_lowest_site_eV": 0.38, "place": "0.2 Å from an fcc hollow (above no atom of the second layer)", "nearest_neighbours_A": "1 Pt at 2.41, 1 Pt at 2.48, 1 Pt at 2.53", "height_over_the_clean_slab's_outermost_atom_A": 0.77, "most_displaced_atom_of_the_slab": "Pt, by 0.08 Å", "adatom's_Bader_charge_e": 0.69, "adatom's_Hirshfeld_moment_muB": 2.34, "cell's_moment_muB": 2.48, "change_in_the_work_function_eV": -0.81, "atoms_around_the_adatom_A": "Co 0.00 0.00 0.00; Pt 1.19 -0.79 -1.94; Pt -0.29 1.69 -1.80; Pt -1.67 -0.74 -1.75; N 1.18 2.48 -0.73; N -1.65 -2.43 -0.73; Pt 2.57 1.63 -1.80; Pt -0.22 -3.20 -1.80; Pt -3.00 1.63 -1.81"}}, "in_the_other_searches": {"RPBE": {"lowest site": {"place": "an hcp hollow (above an atom of the second layer)", "nearest_neighbours_A": "1 N at 1.82, 1 Pt at 2.50, 2 Pt at 2.59", "size_of_the_adatom's_moment_muB": 2.0}, "saddle of the easiest hop": {"place": "0.4 Å from a bridge", "nearest_neighbours_A": "1 Pt at 2.45, 1 Pt at 2.46, 1 N at 2.58, 1 Pt at 2.61", "size_of_the_adatom's_moment_muB": 2.24}}}, "clean_surface": {"work_function_eV": {"r²SCAN+rVV10": 5.94, "PBEsol": 5.87, "RPBE": 5.65}, "top_layer's_d_band_centre_from_the_Fermi_level_eV": {"r²SCAN+rVV10": {"Pt": -2.73}}}, "free_atom": {"moment_muB": {"r²SCAN+rVV10": 3.0, "PBEsol": 3.0, "RPBE": 3.0}}, "notes_on_the_results": {"doubts": ["The separate search in RPBE gave a lower barrier for hopping in the easiest direction. Its saddle isn't quite r²SCAN+rVV10's, so the difference may be a missed path's, and not the functional's.", "For the clean slab, the program warned in r²SCAN+rVV10 that it couldn't rule out a lower magnetic state."]}, "run_times": ["r²SCAN+rVV10 relaxation of a bulk metal in the DFT code (1 atoms): 10 s on 8 vCPUs (AMD EPYC).", "r²SCAN+rVV10 relaxation of a clean slab (68 atoms): 1,307 s on 16 vCPUs (AMD EPYC).", "search for sites and paths on the learned potential PET-OMat-S v1.0.0 (69 atoms): 70 s on 8 vCPUs (Intel Xeon).", "r²SCAN+rVV10 single points that steer the search in the DFT code, 8 runs (69 atoms): 19 to 49 s each on one H100.", "search for sites and paths on the learned potential PET-OMat-S v1.0.0, corrected to the DFT points so far, 8 runs (69 atoms): 121 to 521 s each on 8 vCPUs (AMD EPYC, Intel Xeon).", "r²SCAN+rVV10 points that settle a minimum, and its search for lower states, in the DFT code, 2 runs (69 atoms): 57 to 112 s each on one H100.", "r²SCAN+rVV10 points that settle a saddle, and its search for lower states, in the DFT code (69 atoms): 108 s on one H100.", "r²SCAN+rVV10 single point of a clean slab, with the search for lower states, in the DFT code (68 atoms): 3,372 s on 16 vCPUs (Intel Xeon).", "r²SCAN+rVV10 states of a free atom in the DFT code (1 atoms): 275 s on 8 vCPUs (AMD EPYC).", "PBEsol relaxation of a bulk metal in the DFT code (1 atoms): 7 s on 8 vCPUs (AMD EPYC).", "PBEsol relaxation of a clean slab, 2 runs (68 atoms): 58 to 460 s each on 16 vCPUs (AMD EPYC 9755, Intel Xeon).", "PBEsol single point of a clean slab, with the search for lower states, in the DFT code (68 atoms): 463 s on 16 vCPUs (Intel Xeon).", "PBEsol states of a free atom in the DFT code (1 atoms): 52 s on 8 vCPUs (AMD EPYC).", "PBEsol points that settle a minimum, and its search for lower states, in the DFT code (69 atoms): 40 s on one H100.", "PBEsol points that settle a saddle, and its search for lower states, in the DFT code (69 atoms): 44 s on one H100.", "RPBE relaxation of a bulk metal in the DFT code (1 atoms): 8 s on 8 vCPUs (AMD EPYC).", "RPBE relaxation of a clean slab, 2 runs (68 atoms): 71 to 804 s each on 16 vCPUs (AMD EPYC 9755, Intel Xeon Platinum 8488C).", "RPBE single point of a clean slab, with the search for lower states, in the DFT code (68 atoms): 430 s on 16 vCPUs (Intel Xeon).", "RPBE states of a free atom in the DFT code (1 atoms): 26 s on 8 vCPUs (AMD EPYC).", "RPBE points that settle a minimum, and its search for lower states, in the DFT code, 2 runs (69 atoms): 44 to 147 s each on one H100.", "RPBE points that settle a saddle, and its search for lower states, in the DFT code, 3 runs (69 atoms): 41 to 81 s each on one H100.", "RPBE single points that steer the search in the DFT code, 7 runs (69 atoms): 17 to 24 s each on one H100."]}